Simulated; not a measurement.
{"formula": "Sr9Ni7O21", "space_group": "R-3c", "property": "lattice thermal conductivity", "of": {"temperature_K": 600}, "method": {"name": "the phonons' Boltzmann equation with three-phonon, four-phonon and isotope scattering but none by spins, and wave-like tunnelling between branches, on forces from r²SCAN+U", "program": "The DFT code, phono3py 4.13 and FourPhonon 1.3, with our own scripts for the force constants", "known_error": "In our tests near 300 K, some in PBEsol, crystals that were too anharmonic for this method or had imaginary modes came out at 0.3 to 4 times the measured value."}, "notes": ["The crystal is taken as perfectly ordered, and any mixing of its elements on one kind of site, as in a solid solution, would usually lower the conductivity, and greatly if their masses differ widely.", "The forces are those of the antiferromagnetic state that was calculated, at 0 K. Heat that the spins carry is left out, and so is their scattering of phonons. That scattering would lower the lattice's part, above all where the spins are disordered. In our test at 300 K, MnF₂, MnO and MnTe, and NiO and Fe₂O₃ with a U, came out at 0.7 to 1.4 times their measured conductivities, but Cr₂O₃ at 3.4 times.", "An element's sites are numbered in the order in which the structure lists them.", "Wavevectors q are in the reciprocal axes of the conventional cell.", "The remaining notes are on the crystal's structure and ground state.", "In our tests on oxides of divalent Mn or Ni, the gap in r²SCAN with a U was mostly too narrow, by up to 1.8 eV.", "r²SCAN+U can choose the wrong magnetic order, or give one to a crystal that really has none."], "caution": "Some of these results are doubtful; see the notes after them.", "structure": {"cell": {"a": 9.486, "c": 35.733}, "sites": [["Sr", "18e", 0.3255, 0, 0.25], ["Sr", "36f", 0.0033, 0.3582, 0.3618], ["Ni", "6b", 0, 0, 0], ["Ni", "12c", 0, 0, 0.0683], ["Ni", "12c", 0, 0, 0.1407], ["Ni", "12c", 0, 0, 0.2152], ["O", "18e", 0.8504, 0, 0.25], ["O", "36f", 0.0251, 0.1655, 0.4015], ["O", "36f", 0.0007, 0.1599, 0.3152], ["O", "36f", 0.0191, 0.162, 0.5326]], "relaxed_in": "r²SCAN+U (U = 2.4 eV on Ni)", "starting_structure": "a calculated one from the Materials Project"}, "values": {"conductivity_W_per_m_K": null}, "ground_state": {"method": "r²SCAN+U", "program": "dft", "energy_above_hull_meV_per_atom": 3, "magnetic_order": "antiferromagnetic", "kind_of_order_is_decided_in_this_method": false}, "notes_on_the_results": {"notes": ["The conductivity isn't settled, since at 600 K the calculated widths of its phonons are on average 17.0% of their frequencies, counting none as over 100%, and we trust this perturbation theory only up to 8%. The fitted force constants give no imaginary phonon.", "The solution itself came to 1.07 W/(m K), as a mean over directions. That and the figures below may be far off, and count as no values. In our tests, crystals that were too anharmonic mostly came out at 0.4 to 0.9 times their measured conductivities, but CuI at 4 times. The force constants were fitted to the forces in 24 randomly displaced supercells, with Born charges found by perturbation theory with PBEsol+U, on the crystal as relaxed in that, with a U of 6.2 eV on Ni.", "By direction, the solution came to 0.93 W/(m K) in the plane of a and b, and 1.34 along c.", "The heat capacity is 3.09 MJ/(m³ K). In displacements as large as classical thermal motion's, the cubic forces are 21% of the harmonic ones. The strongest bonds set that figure, which says little of a loosely held atom. Over all the modes, most of which carry little heat, the phonons' widths are on average 17.0% of their frequencies. Four-phonon collisions make 16% of the scattering of those that carry the heat.", "Half of the heat is carried by phonons below 47 cm⁻¹, and nine tenths below 156, in a spectrum that reaches 692. Half is carried by free paths of over 7.5 nm, in modes that hold 0.22% of the heat capacity. Half is carried by phonons that are faster than 3.0 km/s, and half by those that live longer than 2.5 ps. These medians follow whichever modes still carry the heat, so more scattering can raise them.", "By frequency, in steps of 50 cm⁻¹ from zero, the shares of the heat are 65, 23, 2, 1, 1, 2, 0 and 1%, with 5% above 400. By branch, counted from the lowest at each wavevector, the first 6 carry 32, 29, 19, 2, 1 and 3%, and the other 216 together 14%.", "These are the 8 modes with the largest shares of the heat on this mesh of 75 wavevectors, each with its number of equivalent wavevectors, its frequency, speed and lifetime, and their joint share: branch 3 at q = (1/5, 0, 0), ×6, 47 cm⁻¹, 5.5 km/s, 3.5 ps, 16.7%; branch 2 at q = (1/5, 0, 0), ×6, 28 cm⁻¹, 3.4 km/s, 5.9 ps, 10.5%; branch 1 at q = (1/5, 0, 0), ×6, 24 cm⁻¹, 2.9 km/s, 7.7 ps, 10.2%; branch 1 at q = (0, 1/5, 1), ×6, 38 cm⁻¹, 3.1 km/s, 3.4 ps, 5.2%; branch 2 at q = (1/5, 0, 1), ×6, 43 cm⁻¹, 3.3 km/s, 2.2 ps, 3.9%; branch 1 at q = (1/5, 0, 1), ×6, 39 cm⁻¹, 3.0 km/s, 2.4 ps, 3.3%; branch 2 at q = (0, 1/5, 1), ×6, 43 cm⁻¹, 3.1 km/s, 1.9 ps, 3.0%; branch 1 at q = (1/5, 1/5, 0), ×6, 41 cm⁻¹, 2.7 km/s, 3.1 ps, 2.8%. The modes nearest Γ also stand for the longer waves that the mesh misses, so their shares, and those of the lowest frequencies, depend on the mesh. The four-phonon rates are sampled at random, so the lifetime and share of a mode that is scattered mostly that way can be far off.", "It would be 8% higher without four-phonon scattering, the same with one isotope of each element, and the same by relaxation times. Tunnelling between modes gives 65% of it, or 0.69 W/(m K), which is left out of the shares of the heat above. Our own correction for the longest sound waves, which phono3py's mesh samples poorly, gives 8% of the conductivity. In grains of 100 nm, whose walls scatter every phonon, it is 1.03 W/(m K), or 96% as much. That includes 0.69 W/(m K) of tunnelling, which was calculated again with the walls' scattering added to the modes' widths. Of the heat in those grains, tunnelling aside, half is carried below 47 cm⁻¹ and nine tenths below 195, and the lowest three branches carry 77%. With tunnelling, the conductivity within such a grain is 0.88 W/(m K) along a, 0.88 along b and 1.32 along c. Tunnelling isn't calculated again for the mean values without four-phonon scattering and with one isotope of each element, but is held at 0.69 W/(m K).", "By the fitted force constants, the lowest optical mode at Γ is 56 cm⁻¹, moving the atoms mostly perpendicular to c, with 54% of its kinetic energy on Sr (40% on Sr1 and 13% on Sr2) and 42% on O (34% on O2); and the lowest mode of the waves that double the cell, at q = (0, 0, 3/2), is 42 cm⁻¹, moving the atoms mostly perpendicular to c, with 52% of its kinetic energy on Sr (34% on Sr2 and 18% on Sr1), 26% on Ni and 22% on O. A mode can be low because its atoms are heavy, so these shares needn't show which atom is held most loosely.", "At 600 K its phonons are strongly damped. Heat then also shifts their frequencies, which is left out, and can change the value by a third or more.", "A separate calculation of its harmonic spectrum, by frozen waves, found no imaginary mode at its own wavevectors.", "The remaining notes are on the crystal's structure and ground state.", "The magnetic order is undecided, since the lowest states are too close to rank with confidence."]}, "run_times": {"this_property": ["Drawing of randomly displaced supercells: 7 s on 4 vCPUs (AMD EPYC).", "r²SCAN+U single point, 24 runs (spin-polarised): from 4.3 min (222 atoms, 6 k-points) to 24 min (370 atoms, 2 k-points) on 16 vCPUs, summing to 4.6 h.", "r²SCAN+U single point, 4 runs (spin-polarised): from 11 s (222 atoms, 4 k-points) to 12 s (296 atoms, 2 k-points) on one H100 GPU, summing to 45 s.", "PBEsol+U single point, 2 runs (74 atoms, spin-polarised): 43 s (16 k-points) and 1.7 min (50 k-points) on 16 vCPUs (Intel Xeon).", "PBEsol+U relaxation (74 atoms, 16 k-points, spin-polarised, 8 steps): 75 s on 16 vCPUs (Intel Xeon).", "PBEsol+U single point with band energies, 2 runs (74 atoms, 50 k-points, spin-polarised): 2.4 min (bands at 34 k-points) and 2.6 min (bands at 33 k-points) on 16 vCPUs (Intel Xeon).", "PBEsol+U DFPT permittivity and Born charges with their ground state (74 atoms, 36 k-points, 48-point k-mesh for the field's response in a reduced basis, spin-polarised): 85 min on 32 vCPUs (Intel Xeon).", "phono3py and FourPhonon, phonon Boltzmann transport with three-phonon scattering and randomly sampled four-phonon processes, after a fit of force constants to given forces (74 atoms, 75 three-phonon q-points): 13 min on 16 vCPUs (AMD EPYC).", "Together these used 124 vCPU-hours and 45 s of an H100."]}}